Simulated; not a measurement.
{"formula": "VAu2", "space_group": "Immm", "property": "lattice thermal conductivity", "of": {"temperature_K": 600}, "method": {"name": "the phonons' Boltzmann equation with three-phonon, four-phonon and isotope scattering but none by electrons or spins, and wave-like tunnelling between branches, on forces from r²SCAN", "program": "The DFT code, phono3py 4.13 and FourPhonon 1.3, with our own scripts for the force constants", "known_error": "In our test on six metals, against the lattice's part in published calculations that have the electrons' scattering, three came within 15% and three were about 2 to 4 times too high, and four carbides and nitrides that we checked for their high values were 4 to 9 times too high."}, "notes": ["The conductivity is a mean over directions, for the perfect lattice as it is at 0 K, whether or not that survives to this temperature.", "The force constants were fitted to the forces in 54 randomly displaced supercells, without the long-range forces of Born charges, which need a gap.", "In r²SCAN the crystal has no gap, or one of under 0.1 eV. Heat that electrons carry, which is most of a good metal's, is left out, and so is their scattering of phonons. In our test, InAs, InSb and black phosphorus, whose calculated gaps are under 0.1 eV, came within 13% of their measured conductivities. Cu, TiC and θ-TaN came within 15% of the lattice's part in published calculations that have that scattering, but W was 4 times as high. Al was about 2 to 3.5 times as high as published even without it. TiN, HfN, TaC and NbC, which were checked for their high values, were 4 to 9 times as high as published lattice parts.", "The strongest bonds set the cubic forces' share, which says little of a loosely held atom.", "The carriers' medians are weighted by the heat that each mode carries, and that of the free path needn't be the product of the other two. These medians follow whichever modes still carry the heat, so more scattering can raise them.", "Branches are counted from the lowest at each wavevector.", "The phonons' mesh has 5,586 wavevectors, and a listed mode's share of the heat is that of all its equivalent wavevectors together. The modes nearest Γ also stand for the longer waves that the mesh misses, so their shares, and those of the lowest frequencies, depend on the mesh. The four-phonon rates are sampled at random, so the lifetime and share of a mode that is scattered mostly that way can be far off.", "Tunnelling between branches is in the conductivity, and is left out of the shares of the heat and of the medians. Tunnelling isn't calculated again for any figure in grains, with one isotope or without four-phonon scattering.", "The grains' walls are taken to scatter every phonon.", "The heat capacity and the diffusivity too are the vibrations' alone.", "The supercells' electrons are smeared by 0.2 eV, which weakens any anomaly that comes from the Fermi surface.", "Wavevectors q are in the reciprocal axes of the conventional cell.", "The values leave out spin–orbit coupling.", "The remaining notes are on the crystal's structure and ground state.", "A measured crystal that otherwise matches it is reported with a distortion to a lower symmetry, which the calculated one lacks.", "r²SCAN can give a metal moments that are too large, or that the real one lacks, and can choose the wrong order.", "r²SCAN's large moments on V made several metals' volumes over 5% too large in our tests."], "caution": "Some of these results are doubtful; see the notes after them.", "values": {"conductivity_W_per_m_K": 3.1, "conductivity_by_axis_W_per_m_K": {"a": 2.7, "b": 3.2, "c": 3.3}, "isotopically_pure_conductivity_W_per_m_K": 3.1, "conductivity_in_100_nm_grains_W_per_m_K": 2.5, "lattice_thermal_diffusivity_mm2_per_s": 1.2, "isochoric_heat_capacity_MJ_per_m3_K": 2.46, "heat_carriers": {"median_free_path_nm": 12, "median_speed_km_per_s": 2.0, "median_lifetime_ps": 6.3, "percent_of_heat_capacity_that_carries_half_the_heat": 3.0}, "frequency_below_which_heat_is_carried_cm-1": {"50%": 48, "90%": 83}, "percent_of_heat_by_frequency_cm-1": {"0 to 20": 13, "20 to 40": 26, "40 to 60": 33, "60 to 80": 17, "80 to 100": 5, "100 to 120": 3, "over 120": 4}, "percent_of_heat_by_branch": {"1": 45, "2": 20, "3": 28, "4": 3, "5": 1, "6": 1, "7 to 9": 2}, "modes_that_carry_the_most_heat": [{"branch": 3, "at": "q = (1/21, 0, 0)", "equivalent_wavevectors": 2, "frequency_cm-1": 16, "speed_km_per_s": 3.1, "lifetime_ps": 160, "percent_of_heat": 2.7}, {"branch": 3, "at": "q = (0, 1/19, 0)", "equivalent_wavevectors": 2, "frequency_cm-1": 16, "speed_km_per_s": 3.3, "lifetime_ps": 140, "percent_of_heat": 2.5}, {"branch": 3, "at": "q = (0, 0, 1/7)", "equivalent_wavevectors": 2, "frequency_cm-1": 22, "speed_km_per_s": 3.9, "lifetime_ps": 59, "percent_of_heat": 1.8}, {"branch": 3, "at": "q = (0, 1/19, 1/7)", "equivalent_wavevectors": 4, "frequency_cm-1": 30, "speed_km_per_s": 3.9, "lifetime_ps": 26, "percent_of_heat": 1.3}, {"branch": 3, "at": "q = (1/21, 1/19, 1/7)", "equivalent_wavevectors": 8, "frequency_cm-1": 36, "speed_km_per_s": 3.9, "lifetime_ps": 11, "percent_of_heat": 0.9}, {"branch": 3, "at": "q = (1/21, 0, 1/7)", "equivalent_wavevectors": 4, "frequency_cm-1": 29, "speed_km_per_s": 3.8, "lifetime_ps": 18, "percent_of_heat": 0.8}, {"branch": 3, "at": "q = (1/21, 1/19, 2/7)", "equivalent_wavevectors": 8, "frequency_cm-1": 51, "speed_km_per_s": 3.6, "lifetime_ps": 11, "percent_of_heat": 0.7}, {"branch": 1, "at": "q = (1/21, 0, 1/7)", "equivalent_wavevectors": 4, "frequency_cm-1": 12, "speed_km_per_s": 1.7, "lifetime_ps": 63, "percent_of_heat": 0.6}], "heat_capacity_weighted_anharmonic_linewidth_percent_of_frequency": 2.6, "that_linewidth_without_four_phonon_scattering_percent": 1.6, "cubic_forces_at_classical_thermal_displacements_percent_of_harmonic": 28, "four_phonon_percent_of_heat_carrying_phonons_scattering": 23, "tunnelling_percent_of_conductivity": 2}, "structure": {"cell": {"a": 3.276, "b": 3.567, "c": 8.57}, "sites": [["V", "2a", 0, 0, 0], ["Au", "4i", 0, 0, 0.3368]], "relaxed_in": "r²SCAN", "starting_structure": "a measured one from the Crystallography Open Database"}, "ground_state": {"method": "r²SCAN", "program": "dft", "energy_above_hull_meV_per_atom": 0, "magnetic_order": "antiferromagnetic"}, "notes_on_the_results": {"notes": ["The forces are those of the antiferromagnetic state that was calculated, at 0 K. Its spins then have less symmetry than the crystal, so the fit averages the force constants over their domains, and misses the harmonic forces by 1.5%. Heat that the spins carry is left out, and so is their scattering of phonons. That scattering would lower the lattice's part, above all where the spins are disordered.", "The conductivity would be 34% higher without four-phonon scattering, and 1% higher in the relaxation-time approximation.", "Our own correction for the longest sound waves, which phono3py's mesh samples poorly, gives 6% of the conductivity.", "A separate calculation of its harmonic spectrum, by frozen waves, found no imaginary mode at its own wavevectors.", "The remaining notes are on the crystal's structure and ground state.", "The crystal's relaxation began in space group Cmcm with 6 atoms in the primitive cell, and ended within 0.03 Å of the higher symmetry of space group Immm.", "Learned potentials relaxed some other structures of this formula and put them higher, and DFT didn't calculate them, so one may still be lower."]}, "run_times": {"this_property": ["Drawing of randomly displaced supercells: 1 s on 4 vCPUs (AMD EPYC).", "r²SCAN single point, 58 runs (spin-polarised): from 59 s (36 atoms, 3×3×3 k-mesh) to 5.4 min (60 atoms, 48 k-points) on 16 vCPUs, summing to 2.3 h.", "phono3py and FourPhonon, phonon Boltzmann transport with three-phonon scattering and randomly sampled four-phonon processes, after a fit of force constants to given forces (3 atoms, 5,586 three-phonon q-points): 8.2 min on 16 vCPUs (AMD EPYC).", "Together these used 39 vCPU-hours."]}}